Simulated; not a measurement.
{"formula": "NbSe2Cl2", "space_group": "P-1", "property": "point defect", "of": {"defect": "Nb vacancy"}, "method": {"name": "HSE06 supercell at one k-point, with the atoms held where r²SCAN+rVV10 left them after a search in PBEsol, and corrected for its size", "program": "VASP 6.6.1, with our DFT code for the band gap and the permittivities, and pydefect 0.10.1 for the correction", "known_error": "This sort of defect wasn't checked systematically, but donors' levels deeper than 0.1 eV were 0.3 eV from measured ones on average, and anion vacancies' 0.5 eV."}, "notes": ["Charges from +3 to −3 were calculated, in a supercell of 50 atoms whose images lie 10.3 Å apart. There, at one mean-value k-point, away from Γ, VASP relaxed 13 defect structures with PBEsol, and then, with r²SCAN+rVV10, the best at each charge that the defect held. A relaxation stops, often at its first step in the second functional, once it is predicted to gain under 4 meV more in the first or 8 meV in the second, and that gain is counted. One that runs out of steps may have up to 50 meV left. The size correction (after Kumagai and Oba) uses a static permittivity of 4.8 to 8.5 by axis.", "The remaining notes are on the crystal's structure and ground state.", "The gap in r²SCAN+rVV10 is typically 20 to 30% too narrow, by our tests."], "caution": "Some of these results are doubtful; see the notes after them.", "values": {"host_band_gap_eV": 1.88, "stable_charges": [0, -1, -2], "further_charges_may_be_stable": true, "transition_levels": [{"charges": "0/-1", "above_valence_band_eV": 0.84, "below_conduction_band_eV": 1.03}, {"charges": "-1/-2", "above_valence_band_eV": 1.7, "below_conduction_band_eV": 0.18}]}, "structure": {"cell": {"a": 6.346, "b": 6.54, "c": 7.294, "alpha": 66.94, "beta": 68.6, "gamma": 60.99}, "sites": [["Nb", "2i", 0.128, 0.2427, -0.0001], ["Se", "2i", 0.0837, 0.6048, 0.6672], ["Se", "2i", 0.2684, 0.4539, 0.1455], ["Cl", "2i", 0.1594, 0.9871, 0.7836], ["Cl", "2i", 0.4229, 0.8534, 0.2175]], "relaxed_in": "r²SCAN+rVV10", "starting_structure": "a measured one from the Crystallography Open Database"}, "ground_state": {"method": "r²SCAN+rVV10", "program": "our DFT code", "energy_above_hull_meV_per_atom": 0, "magnetic_order": "none"}, "notes_on_the_results": {"notes": ["VASP then ran HSE06 on four of the defect's structures and on the perfect cell, with the atoms held. Those are the states that were stable in r²SCAN or might become so, and the hybrid hasn't tested any other charge. The valence-band top is the perfect cell's highest level, moved by r²SCAN's step from its k-point to the true top, and the gap of 1.9 eV is HSE06's by our DFT code.", "As the Fermi level rises through the gap, the defect's charge goes from 0 to −1, then −2. (0/−1) lies 0.84 eV above the valence-band top and 1.03 eV below the conduction-band bottom. (−1/−2) lies 1.70 eV above the valence-band top and 0.18 eV below the conduction-band bottom. No positive state was found to be stable in the gap.", "Counting from the valence-band top, the study from r²SCAN+rVV10's energies, in the same gap, has (0/−1) not settled; (−1/−2) at 1.59 eV.", "At a charge of 0, with one unpaired electron and 86% of the atoms' spin on two Nb, its 4 nearest Cl (at first 2.61 Å away) move by 0.2 to 0.5 Å outwards, its 4 nearest Se (at first 2.62 Å away) move by up to 0.2 Å outwards and 0.9 Å inwards, and its nearest Nb (at first 2.94 Å away) moves about 0.2 Å outwards, and two Se have formed a bond of 2.60 Å. At a charge of −1, its 4 nearest Cl (at first 2.61 Å away) move by 0.1 to 0.5 Å outwards, its 4 nearest Se (at first 2.62 Å away) move by up to 0.1 Å outwards and 0.8 Å inwards, and its nearest Nb (at first 2.94 Å away) moves about 0.15 Å outwards, and two Se have formed a bond of 2.59 Å. At a charge of −2, with one unpaired electron and 79% of the atoms' spin on three Se, its 4 nearest Cl (at first 2.61 Å away) move by 0.1 to 0.4 Å outwards, its 4 nearest Se (at first 2.62 Å away) move by up to 0.4 Å outwards and 0.8 Å inwards, and its nearest Nb (at first 2.94 Å away) moves about 0.1 Å outwards.", "That near the conduction-band bottom, and at so high a charge, (−1/−2) may not lie in the gap at all, given the error of the correction for the cell's size.", "The study in r²SCAN has these doubts, which the hybrid hasn't tested. Two or more of the vacancy's holes can bond the anions around it in many ways, and the search began from few of those. In our tests on cations' vacancies a wider one lowered some states by over 1 eV, and changed the stable charges of 25 of 38, mostly by adding a positive one low in the gap. So at the charges that hold that many holes the energy may be too high, and a stable charge or a level may be missing or wrong.", "In the study in r²SCAN, the last electron at a charge of −2 is bound hardly more deeply, if at all, than one that traps itself in the perfect crystal, which gains perhaps 0.27 eV with its self-interaction avoided. So it may belong or pass to the host, and that charge may not be stable."]}, "run_times": {"this_property": ["Our DFT code, r²SCAN single point, 2 runs (10 atoms): 7 s (48 k-points) and 22 s (180 k-points) on 4 vCPUs.", "Our DFT code, r²SCAN single point with band energies, 4 runs (10 atoms): from 10 s (100 k-points, bands at 4 k-points) to 38 s (48 k-points, bands at 190 k-points) on 4 vCPUs (Intel Xeon), summing to 90 s.", "Our DFT code, HSE06 single point with band energies (10 atoms, 72 k-points, bands at 3 k-points): 4.8 min on 16 vCPUs (Intel Xeon Platinum 8259CL).", "Our DFT code, r²SCAN DFPT Γ-point phonons, permittivity and Born charges with their ground state (10 atoms, 100 k-points, further k-points of its own for the field's response): 57 s on 16 vCPUs (AMD EPYC).", "pydefect, finite-size charge corrections, 17 runs: 2 to 3 s each on 4 vCPUs, summing to 40 s.", "Its runs, timed or not, include those on the perfect crystal, and the semilocal search for the defect's structures."]}}